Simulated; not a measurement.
{"formula": "Tl2HgNpCl6", "space_group": "R3", "property": "magnetic ground state among collinear orders", "method": {"name": "r²SCAN+rVV10", "program": "dft", "known_error": "On compounds of Ce, Yb and the actinides in our tests, it told rightly whether a magnet has a net moment or is an antiferromagnet in 29 of 41, and gave moments to 30 of 43 that have no magnetic order."}, "notes": ["The moments are spins alone, and a site's is that within a sphere whose radius is about 0.4 of its atom's shortest bond.", "The values with spin–orbit coupling rest on a further run, with no atom moved and the spins started along c. All the others leave it out. A small change in an actinide's spin doesn't show that the coupling matters little.", "A partly filled 5f shell has several states in r²SCAN, and a calculation can end in one that is up to 0.1 eV per atom above the lowest, with another gap and another ranking of the magnetic orders.", "The moments on neptunium are the spins alone, without the orbital moment, which opposes the spin and is usually as large or larger. The real moments on neptunium, and their order, may be quite different, or they may vanish.", "r²SCAN puts the filled 5f levels of neptunium too high and the empty ones too low, so the real gap may be much wider than r²SCAN's, as it was by 1.5 to 2 eV in our tests of three dioxides.", "With spin–orbit coupling a gap in r²SCAN+rVV10 is usually too narrow, so it needn't be nearer the real one than the gap without."], "caution": "Some of these results are doubtful; see the notes after them.", "values": {"magnetic_order": "ferromagnetic", "kind_of_order_is_decided_in_this_method": false, "net_moment_μB_per_formula_unit": 3.0, "magnetisation_T": 0.099, "site_moments_μB": {"Np": 2.86}, "with_spin_orbit": {"sizes_of_spin_moments_μB": {"Np": 2.72}, "net_spin_moment_μB_per_formula_unit": 2.87}, "without_it_on_the_same_k_points": {"sizes_of_spin_moments_μB": {"Np": 2.86}, "net_spin_moment_μB_per_formula_unit": 3.0}, "list_of_orders": [{"order": "spins opposed in 2/3 of the Np–Np pairs at 7.28 Å and 1/3 at 8.75 Å", "energy_meV_per_magnetic_atom": -0.1}, {"order": "spins opposed in 2/3 of the Np–Np pairs at 7.28 Å and 2/3 at 8.75 Å", "energy_meV_per_magnetic_atom": -0.1}, {"order": "spins opposed in none of the Np–Np pairs at 7.28 Å and all at 8.75 Å", "energy_meV_per_magnetic_atom": 0.0}, {"order": "parallel spins", "energy_meV_per_magnetic_atom": 0}]}, "structure": {"cell": {"a": 7.278, "c": 23.024}, "sites": [["Tl", "3a", 0, 0, 0], ["Tl", "3a", 0, 0, 0.4609], ["Hg", "3a", 0, 0, 0.1492], ["Np", "3a", 0, 0, 0.6335], ["Cl", "9b", 0.0901, 0.765, 0.5672], ["Cl", "9b", 0.0983, 0.3398, 0.3656]], "relaxed_in": "r²SCAN+rVV10", "starting_structure": "a calculated one from the Alexandria database"}, "ground_state": {"method": "r²SCAN+rVV10", "program": "dft", "energy_above_hull_meV_per_atom": 104}, "notes_on_the_results": {"notes": ["By their coarse meshes of k-points, the list's energies can be several meV off.", "The crystal's relaxation moved far from the starting structure.", "The magnetic order is undecided, since the lowest states are too close to rank with confidence. One of them has opposed spins and no net moment, and the values are for another. The spins lie 7.3 Å or more apart and hardly couple, so they would be paramagnetic at all but the lowest temperatures.", "This is the lowest state found from nine collinear starts. The list's distances and energies, per Np, are from rougher runs with fewer k-points, on the structure relaxed from parallel spins. With the full k-points, and relaxed only where that promised a gain, the best other state lies 0.1 meV per Np higher. The gap depends on the order: in r²SCAN+rVV10 and on the same k-points, another state, with opposed spins and no net moment, has a gap that is 0.09 eV wider. The list leaves out the state without moments, which lies at +2460."]}}